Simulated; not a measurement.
{"formula": "BaMnAlF7", "space_group": "C2/c", "property": "lattice thermal conductivity", "of": {"temperature_K": 300}, "method": {"name": "the phonons' Boltzmann equation with three-phonon, four-phonon and isotope scattering but none by spins, and wave-like tunnelling between branches, on forces from r²SCAN+U", "program": "The DFT code, phono3py 4.13 and FourPhonon 1.3, with our own scripts for the force constants", "known_error": "In our test of r²SCAN near 300 K on 7 crystals with such strongly damped phonons, it was typically a factor of 1.4 from the measured value, and mostly too low. None of those was a metal or a magnet, or held hydrogen."}, "notes": ["The crystal is taken as perfectly ordered, and any mixing of its elements on one kind of site, as in a solid solution, would usually lower the conductivity, and greatly if their masses differ widely.", "The conductivity is a mean over directions, for the perfect lattice as it is at 0 K, whether or not that survives to this temperature.", "The force constants were fitted to the forces in 70 randomly displaced supercells, with Born charges found by perturbation theory with PBEsol+U, on the crystal as relaxed in that, with a U of 3.9 eV on Mn.", "The forces are those of the ferrimagnetic state that was calculated, at 0 K. Heat that the spins carry is left out, and so is their scattering of phonons. That scattering would lower the lattice's part, above all where the spins are disordered. In our test at 300 K, MnF₂, MnO and MnTe, and NiO and Fe₂O₃ with a U, came out at 0.7 to 1.4 times their measured conductivities, but Cr₂O₃ at 3.4 times.", "The strongest bonds set the cubic forces' share, which says little of a loosely held atom.", "The carriers' medians are weighted by the heat that each mode carries, and that of the free path needn't be the product of the other two. These medians follow whichever modes still carry the heat, so more scattering can raise them.", "Branches are counted from the lowest at each wavevector.", "The phonons' mesh has 126 wavevectors, and a listed mode's share of the heat is that of all its equivalent wavevectors together. The modes nearest Γ also stand for the longer waves that the mesh misses, so their shares, and those of the lowest frequencies, depend on the mesh. The four-phonon rates are sampled at random, so the lifetime and share of a mode that is scattered mostly that way can be far off.", "Tunnelling between branches is in the conductivity, and is left out of the shares of the heat and of the medians.", "An element's sites are numbered in the order in which the structure lists them.", "The heat capacity and the diffusivity too are the vibrations' alone.", "Wavevectors q are in the reciprocal axes of the conventional cell.", "The remaining notes are on the crystal's structure and ground state.", "In our tests on five chlorides and bromides, the gap in r²SCAN with a U was up to 1.5 eV too narrow. We have tested no fluoride, whose gap may be several eV too narrow.", "r²SCAN+U can choose the wrong magnetic order, or give one to a crystal that really has none."], "caution": "Some of these results are doubtful; see the notes after them.", "structure": {"cell": {"a": 13.701, "b": 5.21, "c": 14.49, "beta": 91.62}, "sites": [["Ba", "8f", 0.19, 0.462, 0.1211], ["Mn", "4a", 0, 0, 0], ["Mn", "4e", 0, 0.9524, 0.25], ["Al", "8f", 0.1193, 0.4926, 0.8751], ["F", "8f", 0.0023, 0.3987, 0.6571], ["F", "8f", 0.063, 0.0724, 0.1293], ["F", "8f", 0.0814, 0.3333, 0.4756], ["F", "8f", 0.1187, 0.2302, 0.302], ["F", "8f", 0.1274, 0.2058, 0.9507], ["F", "8f", 0.1619, 0.2906, 0.7814], ["F", "8f", 0.2435, 0.4475, 0.4116]], "relaxed_in": "r²SCAN+U (U = 1.7 eV on Mn)", "starting_structure": "a calculated one from the Materials Project"}, "values": {"conductivity_W_per_m_K": 1.0, "conductivity_by_axis_W_per_m_K": {"a": 0.88, "b": 0.98, "c": 1.1}, "isotopically_pure_conductivity_W_per_m_K": 1.0, "conductivity_in_100_nm_grains_W_per_m_K": 0.94, "conductivity_by_axis_within_one_100_nm_grain_W_per_m_K": {"a": 0.83, "b": 0.96, "c": 1.0}, "frequency_below_which_heat_is_carried_in_100_nm_grains_cm-1": {"50%": 43, "90%": 371}, "percent_of_heat_by_the_lowest_three_branches_in_100_nm_grains": 50, "lattice_thermal_diffusivity_mm2_per_s": 0.38, "isochoric_heat_capacity_MJ_per_m3_K": 2.67, "heat_carriers": {"median_free_path_nm": 7.5, "median_speed_km_per_s": 2.2, "median_lifetime_ps": 3.3, "percent_of_heat_capacity_that_carries_half_the_heat": 0.41}, "frequency_below_which_heat_is_carried_cm-1": {"50%": 41, "90%": 330}, "percent_of_heat_by_frequency_cm-1": {"0 to 100": 76, "100 to 200": 10, "200 to 300": 3, "300 to 400": 4, "400 to 500": 2, "500 to 600": 1, "over 600": 4}, "percent_of_heat_by_branch": {"1": 20, "2": 25, "3": 8, "4": 3, "5": 11, "6": 1, "7 to 120": 32}, "modes_that_carry_the_most_heat": [{"branch": 5, "at": "q = (0, 0, 1/3)", "equivalent_wavevectors": 2, "frequency_cm-1": 41, "speed_km_per_s": 4.9, "lifetime_ps": 6.9, "percent_of_heat": 7.9}, {"branch": 2, "at": "q = (0, 0, 1/3)", "equivalent_wavevectors": 2, "frequency_cm-1": 19, "speed_km_per_s": 2.6, "lifetime_ps": 20, "percent_of_heat": 6.7}, {"branch": 1, "at": "q = (1/3, 0, 0)", "equivalent_wavevectors": 2, "frequency_cm-1": 20, "speed_km_per_s": 2.7, "lifetime_ps": 17, "percent_of_heat": 5.9}, {"branch": 2, "at": "q = (0, 1/7, 1/3)", "equivalent_wavevectors": 4, "frequency_cm-1": 34, "speed_km_per_s": 2.6, "lifetime_ps": 5.2, "percent_of_heat": 3.3}, {"branch": 2, "at": "q = (1/3, 1/7, 0)", "equivalent_wavevectors": 4, "frequency_cm-1": 30, "speed_km_per_s": 2.5, "lifetime_ps": 5.5, "percent_of_heat": 3.0}, {"branch": 1, "at": "q = (0, 0, 1/3)", "equivalent_wavevectors": 2, "frequency_cm-1": 19, "speed_km_per_s": 2.5, "lifetime_ps": 9.1, "percent_of_heat": 2.7}, {"branch": 2, "at": "q = (1/3, 1/7, 1/3)", "equivalent_wavevectors": 4, "frequency_cm-1": 43, "speed_km_per_s": 2.6, "lifetime_ps": 4.8, "percent_of_heat": 2.6}, {"branch": 3, "at": "q = (1/3, 0, 0)", "equivalent_wavevectors": 2, "frequency_cm-1": 37, "speed_km_per_s": 3.7, "lifetime_ps": 3.6, "percent_of_heat": 2.4}], "heat_capacity_weighted_anharmonic_linewidth_percent_of_frequency": 6.5, "cubic_forces_at_classical_thermal_displacements_percent_of_harmonic": 17, "four_phonon_percent_of_heat_carrying_phonons_scattering": 23, "tunnelling_percent_of_conductivity": 54}, "ground_state": {"method": "r²SCAN+U", "program": "dft", "energy_above_hull_meV_per_atom": 0, "magnetic_order": "ferrimagnetic"}, "notes_on_the_results": {"notes": ["The conductivity would be 18% higher without four-phonon scattering, and unchanged in the relaxation-time approximation.", "Our own correction for the longest sound waves, which phono3py's mesh samples poorly, gives 9% of the conductivity.", "The grains' walls are taken to scatter every phonon. The conductivity in grains includes 0.54 W/(m K) of tunnelling, which was calculated again with the walls' scattering added to the modes' widths. The values by axis within one grain include tunnelling.", "Tunnelling isn't calculated again for the mean values without four-phonon scattering and with one isotope of each element, but is held at 0.54 W/(m K).", "By the fitted force constants, the lowest optical mode at Γ is 40 cm⁻¹, with 52% of its kinetic energy on F (14% on F7 and 13% on F6) and 31% on Ba; and the lowest mode of the waves that double the cell, at q = (0, 0, 1/2), is 28 cm⁻¹, with 40% of its kinetic energy on F, 36% on Ba and 16% on Mn. Under 40 cm⁻¹ the fit can be off by tens of cm⁻¹, and can hide a weak instability. A mode can be low because its atoms are heavy, so these shares needn't show which atom is held most loosely.", "At 300 K its phonons are strongly damped. Heat then also shifts their frequencies, which is left out, and can change the value by a third or more.", "A separate calculation of its harmonic spectrum, by frozen waves, found no imaginary mode at its own wavevectors.", "The remaining notes are on the crystal's structure and ground state.", "Its opposed Mn moments are equal, as in an antiferromagnet, and it counts as ferrimagnetic only because no symmetry relates their sites."]}, "run_times": {"this_property": ["Drawing of randomly displaced supercells: 5 s on 4 vCPUs (Intel Xeon).", "r²SCAN+U single point, 74 runs (spin-polarised): from 14 s (120 atoms, 2 k-points) to 1.9 min (200 atoms, 6 k-points) on 16 vCPUs, summing to 54 min.", "PBEsol+U single point (40 atoms, 24 k-points, spin-polarised): 27 s on 4 vCPUs (Intel Xeon 6975P-C).", "PBEsol+U single point (40 atoms, 80 k-points, spin-polarised): 4 s on one H100 GPU.", "PBEsol+U relaxation (40 atoms, 24 k-points, spin-polarised, 5 steps): 41 s on 4 vCPUs (AMD EPYC 9R45).", "PBEsol+U single point with band energies (40 atoms, 80 k-points, bands at 54 k-points, spin-polarised): 5 s on one H100 GPU.", "PBEsol+U single point with band energies (40 atoms, 80 k-points, bands at 27 k-points, spin-polarised): 2.8 min on 4 vCPUs (Intel Xeon Platinum 8488C).", "PBEsol+U DFPT permittivity and Born charges with their ground state (40 atoms, 24 k-points, further k-points of its own for the field's response, spin-polarised): 1.8 min on 16 vCPUs (AMD EPYC).", "phono3py and FourPhonon, phonon Boltzmann transport with three-phonon scattering and randomly sampled four-phonon processes, after a fit of force constants to given forces (40 atoms, 126 three-phonon q-points): 18 min on 16 vCPUs (AMD EPYC).", "Together these used 20 vCPU-hours and 8 s of an H100."]}}